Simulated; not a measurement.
{"formula": "NbIBrCl2", "space_group": "Immm", "property": "band gap", "method": {"name": "HSE06, without phonons or spin–orbit coupling, but for the values that name the coupling", "program": "dft", "known_error": "We have no test on such crystals, and in our tests on other compounds of early transition metals HSE06 was usually wider than the measured gap, mostly an edge of absorption, by 0.4 to 1.0 eV."}, "notes": ["The change that spin–orbit coupling makes to the gap is from HSE06 made self-consistent with it."], "values": {"band_gap_eV": 1.96, "gap_type": "direct", "valence_top_at": "Γ", "conduction_bottom_at": "Γ", "least_direct_gap_eV": 1.96, "band_gap_with_spin_orbit_eV": 1.86, "least_direct_gap_with_spin_orbit_eV": 1.86}, "structure": {"cell": {"a": 7.35, "b": 8.098, "c": 9.613}, "sites": [["Nb", "4e", 0.2926, 0, 0], ["I", "4i", 0, 0, 0.2026], ["Br", "4j", 0.5, 0, 0.2158], ["Cl", "8n", 0.2639, 0.2847, 0]], "relaxed_in": "r²SCAN+rVV10", "starting_structure": "a calculated one from the Open Quantum Materials Database"}, "ground_state": {"method": "r²SCAN+rVV10", "program": "dft", "energy_above_hull_meV_per_atom": 3, "band_gap_eV": 1.23, "band_gap_with_spin_orbit_eV": 1.16, "magnetic_order": "none"}, "run_times": {"this_property": ["HSE06 single point with band energies, 2 runs (10 atoms, bands at 1 k-point): 15 s (16 k-points) and 17 s (4×4×4 k-mesh) on 16 vCPUs (Intel Xeon).", "HSE06+SOC single point with band energies (10 atoms, 16 k-points, bands at 1 k-point): 73 s on 16 vCPUs (Intel Xeon).", "Together these used 28 vCPU-minutes."]}}